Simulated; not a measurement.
{"step": "CH3CH2CH2C* → CH3CH2CHC* + H*", "face": "γ-TiAl(110)", "about": "Part of a network of reactions for the thermal atomic layer deposition of TiAl on itself. The slab was cut from the crystal at rev-vdW-DF2's lattice (a = 2.808, c = 4.064 Å), and is 8.4 Å thick, with its lowest 57% of atoms held and Al outermost. Its indices are those of the usual four-atom cell, whose a is √2 times that one. In rev-vdW-DF2 it had the lowest surface energy, by only 1 to 3%, of 8 endings of 5 low-index faces that aren't polar, each in its smallest cell, at chemical potentials midway between those of the film's equilibria with its two neighbouring solids. In rev-vdW-DF2's tests of this slab with Cl, CO and an adatom, a finer k-mesh than the energies' moved an energy of adsorption by up to 0.02 eV (1.3%), a wider cell (where the site was the same) by 0.02 eV (1.4%), and more held layers by 0.09 eV (6.0%), where the percentages are of those energies' mean size. The film is taken to be this form of the crystal, though it may grow in another, or be amorphous. The clean slab has no moment in rev-vdW-DF2, but r²SCAN+rVV10 has a magnetic state that is 5 meV an atom lower, which isn't used.", "method": "Plane-wave PAW DFT in our DFT code. rev-vdW-DF2 made the structures and vibrations, from starts that learned potentials proposed, and r²SCAN+rVV10, optB88-vdW and RPBE are single points on those structures. optB88-vdW is close kin to rev-vdW-DF2, so their agreement shows little, and RPBE has no dispersion, so it binds large fragments too weakly. A star marks what is adsorbed. Each fragment is alone in its cell on a clean face, where a film that grows is crowded and rough. Energies are electronic, with no zero-point energy unless they say so. The slab is Al48Ti36, with its lowest 48 atoms held, in a cell of 1.37 nm² by 27.5 Å, with a dipole correction. Its k-mesh is 2×2 shifted for structures and 3×3 for energies, which are extrapolated from a Gaussian smearing of 0.2 eV. Each energy had a search for lower electronic states. rev-vdW-DF2's also tested for a magnet, and the other methods have spin only where it found one. Wavenumbers are with the slab held still, so by the reduced mass the stretch of a bond to one of its atoms is too low, by up to about half where that atom is much the lighter. Reactants and products are each at their lowest found, and apart, from runs that aren't among those timed here. Atoms count as bonded within 1.22 times the sum of their covalent radii plus 0.1 Å, and hollows of different stacking aren't told apart.", "search": "The learned potential PET-MAD began 18 scans and 40 guesses with the bonds half made, and refined the lowest, which it also tried at 24 other places. Another learned potential climbed from 32 copies of the lowest tops. DFT tried 4 of the lowest paths, and a lower one may exist. Moves between sites and conformers are taken to be faster than the step. One calculator jumped between all these structures, which is the likely cause of any warning on its trajectory's energy.", "known_errors": ["Against 15 barriers of small molecules on Ru, Rh, Ir and NiAl, derived from measurements (three are those of functionals that match molecular beams, one of them RPBE), the mean absolute error was 0.41 eV (46% of the mean size) in rev-vdW-DF2, 0.50 (55%) in r²SCAN+rVV10, 0.35 (39%) in optB88-vdW and 0.16 (18%) in RPBE. On average rev-vdW-DF2 put the 7 from the gas 0.56 eV (77%) too low, the 5 splittings on the surface 0.29 eV (31%) too low and the 3 recombinations 0.28 eV (22%) too high. In rev-vdW-DF2, 29 differences between them of over 0.2 eV (0.87 on average) were 58% off, and 86% had the right sign. So rev-vdW-DF2 missed our pass mark (0.2 eV and 25%, with differences under 50% off and 85% right in sign). RPBE met it. Trends between faces are barely tested. No measured case had a halogen, a precursor or a large ligand, or was on Mo or a silicide.", "A random 162 steps were searched again on PET-MAD alone, about three times as hard and from another seed. In rev-vdW-DF2 its top was over 0.1 eV lower (about 14% of a typical barrier) in 24, and that much higher in 11. Only 10 of the lower ones were converged saddles that lead to the products, and those were at most 0.5 eV lower.", "As a test of the program alone, VASP made r²SCAN+rVV10 single points on the same structures for 1099 steps of smaller fragments without spin. Its barriers differed from our DFT code's by a mean 0.004 eV (0.6% of their mean size), and by at most 0.03."], "outcome": "The top is a saddle that was converged on DFT's forces, with a negative curvature along its mode. DFT relaxations from its two sides gave the structures before and after it. Those could stop at 0.05 eV/Å, so either may be a shelf and no true minimum.", "top_above_the_reactants_eV": {"rev-vdW-DF2": 0.87, "r²SCAN+rVV10": 0.93, "optB88-vdW": 0.94, "RPBE": 1.1, "range": "0.23 eV, 24% of their mean size (0.07 eV without RPBE)"}, "reaction_energy_eV": {"rev-vdW-DF2": -0.05, "r²SCAN+rVV10": -0.02, "optB88-vdW": -0.05, "RPBE": 0.09, "range": "0.14 eV, of values near zero (0.03 eV without RPBE)", "signs": "differ, but only by RPBE's"}, "rates": {"about": "By transition-state theory, at kT/h over the highest in free energy of the top and the two sides, with no tunnelling, diffusion or count of equivalent paths. Where two fragments meet, a constant is per site, and is to be multiplied by both coverages. The adsorbate's atoms vibrate harmonically on a rigid slab, with imaginary modes and those under 50 cm⁻¹ raised to that, which understates the entropy of what is loosely bound.", "°C": [200, 300, 400], "forward": {"rev-vdW-DF2_zero_point_change_to_the_top_eV": -0.16, "rev-vdW-DF2_prefactor_over_the_top_at_300_°C_per_s": "2.6e+12", "log10_rate_constant_per_s": {"rev-vdW-DF2": [4.8, 6.2, 7.2], "r²SCAN+rVV10": [4.2, 5.7, 6.7], "optB88-vdW": [4.1, 5.6, 6.7], "RPBE": [2.4, 4.2, 5.5], "range": [2.4, 2.0, 1.7], "range_without_RPBE": [0.7, 0.6, 0.5]}}, "backward": {"rev-vdW-DF2_zero_point_change_to_the_top_eV": -0.02, "rev-vdW-DF2_prefactor_over_the_top_at_300_°C_per_s": "5.7e+12", "log10_rate_constant_per_s": {"rev-vdW-DF2": [3.1, 4.9, 6.1], "r²SCAN+rVV10": [2.9, 4.6, 5.9], "optB88-vdW": [2.4, 4.3, 5.5], "RPBE": [2.2, 4.1, 5.4], "range": [0.9, 0.8, 0.7], "range_without_RPBE": [0.7, 0.6, 0.6]}}}, "in_rev-vdW-DF2": {"apart": {"CH3CH2CH2C*": "C to 2 Al and 2 Ti", "CH3CH2CHC*": "C to 2 Al and 2 Ti; C to 1 Al", "H*": "H to 1 Al and 2 Ti"}, "along_the_path": {"before": {"eV_against_the_top_on_the_structures_mesh": -0.88, "parting_C2–H3_Å": 1.11, "bonded": "C to 2 Al and 2 Ti"}, "top": {"eV_against_the_top_on_the_structures_mesh": 0.0, "parting_C2–H3_Å": 1.55, "bonded": "C to 2 Al and 2 Ti; C to 1 Ti; H to 1 Ti"}, "after": {"eV_against_the_top_on_the_structures_mesh": -0.64, "parting_C2–H3_Å": 2.79, "bonded": "C to 2 Al and 2 Ti; H to 1 Al and 2 Ti"}}, "at_the_top": {"bonds_to_the_slab_Å": {"C1–Ti(s)": [2.05, 2.17], "C1–Al(s)": [2.16, 2.21], "C2–Ti(s)": [2.55], "H3–Ti(s)": [1.92]}, "own_bonds_Å": {"C1–C2": 1.44, "C2–C5": 1.53, "C5–C8": 1.53}, "bader_charge_e": -2.09, "bader_charges_e": {"C1": -1.58, "C2": -0.13, "C5": 0.04, "C8": 0.02}, "work_function_eV": {"clean": 4.29, "with_it": 3.88}, "d_band_centre_of_the_bonded_atoms_when_clean_eV": 1.13, "largest_move_of_a_slab_atom_Å": 0.24, "wavenumbers_cm-1": "994i 56 77 131 206 235 242 337 390 495 575 646 767 864 976 1005 1057 1070 1204 1234 1276 1342 1363 1402 1415 1443 1445 2707 2864 2924 2931 2990 3016", "structure_Å": "C1 0.00 0.00 0.41; C2 -0.22 -1.04 1.39; H3 -0.30 -2.37 0.61; H4 -1.26 -1.12 1.79; C5 0.71 -1.36 2.55; H6 0.65 -0.51 3.25; H7 1.76 -1.39 2.21; C8 0.35 -2.67 3.26; H9 -0.69 -2.64 3.62; H10 1.01 -2.84 4.12; H11 0.46 -3.53 2.58; Ti(s) -0.04 -1.55 -1.11; Ti(s) -0.02 1.28 -1.19; Al(s) 2.12 -0.02 0.03; Al(s) -2.17 0.06 0.02"}}, "run_times": ["a search for a fragment's poses with the learned potential PET-MAD (95 atoms): 833 s on 16 vCPUs (Intel Xeon).", "a search for a step's saddles with the learned potential PET-MAD (95 atoms): 1,642 s on 16 vCPUs (Intel Xeon).", "rev-vdW-DF2 search for a saddle and its ends in our DFT code, with the learned potential PET-MAD choosing the steps, 2 runs (95 atoms): 597 to 2,958 s each on 16 vCPUs (AMD EPYC, Intel Xeon).", "rev-vdW-DF2 relaxation of a slab in our DFT code (84 atoms): 24 s on 16 vCPUs (AMD EPYC).", "rev-vdW-DF2 single point on a slab in our DFT code, with a search for lower electronic states, 3 runs (84 to 95 atoms): 22 to 368 s each on 16 vCPUs (AMD EPYC).", "r²SCAN+rVV10 single point on a slab in our DFT code, with a search for lower electronic states, 2 runs (84 to 95 atoms): 122 to 223 s each on 16 vCPUs (AMD EPYC, Intel Xeon).", "optB88-vdW single point on a slab in our DFT code, with a search for lower electronic states, 2 runs (84 to 95 atoms): 37 to 51 s each on 16 vCPUs (AMD EPYC).", "RPBE single point on a slab in our DFT code, with a search for lower electronic states, 2 runs (84 to 95 atoms): 27 to 132 s each on 16 vCPUs (AMD EPYC, Intel Xeon).", "searches for saddles and their ends with a learned potential, and not DFT (95 atoms): 7 s on one shared H100.", "rev-vdW-DF2 force constants of an adsorbate by finite differences in our DFT code, 2 runs (95 atoms): 1,053 to 1,948 s each on 16 vCPUs (Intel Xeon)."]}